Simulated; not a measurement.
{"formula": "Y2InGe2", "space_group": "Cmmm", "property": "electric field gradients and quadrupole couplings", "method": {"name": "r²SCAN", "program": "dft", "known_error": "In our tests on 74 crystals, 83 quadrupole couplings of various elements lay typically 10% from the measured ones, and within 25% four times in five, though small ones can be far off."}, "notes": ["The gradients are for atoms at rest. Vzz is the tensor's principal value of largest size. A coupling is the size of eQVzz/h, for the isotope's tabulated quadrupole moment Q (Stone, IAEA, INDC(NDS)-0833, 2021).", "Spin–orbit coupling is left out, which can move the gradients at and beside In. In our tests it moved some heavy elements' by next to nothing, and Bi's in Bi₂Se₃ by over half."], "caution": "Some of these results are doubtful; see the notes after them.", "values": {"sites": {"Y": {"Vzz_1e21_V_per_m2": 4.07, "asymmetry": 0.6}, "In": {"Vzz_1e21_V_per_m2": 6.13, "asymmetry": 0.45, "Vzz_axis": "along b (towards a neighbouring Ge)", "isotope": "115In", "quadrupole_coupling_size_MHz": 114, "highest_NQR_line_MHz": 18.8}, "Ge": {"Vzz_1e21_V_per_m2": -11.7, "asymmetry": 0.7, "isotope": "73Ge", "quadrupole_coupling_size_MHz": 55.4, "highest_NQR_line_MHz": 8.86}}}, "structure": {"cell": {"a": 3.867, "b": 14.712, "c": 4.121}, "sites": [["Y", "4i", 0, 0.1361, 0], ["In", "2c", 0.5, 0, 0.5], ["Ge", "4j", 0, 0.3054, 0.5]], "relaxed_in": "r²SCAN", "starting_structure": "a calculated one from the Alexandria database"}, "ground_state": {"method": "r²SCAN", "program": "dft", "energy_above_hull_meV_per_atom": 77, "magnetic_order": "none"}, "notes_on_the_results": {"notes": ["By Löwdin's projections, In's p orbital along the axis of Vzz holds 0.58 electrons, and the two across it 0.80 each on average. These counts move charge from anions to cations, so they compare only between sites with like neighbours, and to about 0.03 electron. In our tests such counts followed large changes of a gradient, but not always those of about 10%.", "At Y and Ge, a coarser mesh of k-points may change the gradient by up to a quarter, or by 0.04 × 10²¹ V/m² where it is small.", "The remaining notes are on the crystal's structure and ground state.", "The crystal lies 77 meV per atom above another structure of this formula, one from the Materials Project in space group P4/mbm."]}, "run_times": {"this_property": ["r²SCAN single point with electric field gradients (5 atoms, 3,528 k-points): 22 s on 16 vCPUs (Intel Xeon).", "r²SCAN single point with electric field gradients (5 atoms, 1,728 k-points): 27 s on 4 vCPUs (Intel Xeon).", "r²SCAN single point (5 atoms, 800 k-points): 19 s on 4 vCPUs (Intel Xeon).", "Together these used 8.9 vCPU-minutes."]}}